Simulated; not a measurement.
{"formula": "MgGa5", "space_group": "P-62m", "property": "orbital make-up of the electronic states", "method": {"name": "r²SCAN, with Löwdin's projections of the states", "program": "our DFT code", "known_error": "In our tests on 61 crystals, our DFT code and VASP agreed within 0.05 eV on a centre and 1 point on a share nine times in ten, but another choice of orbitals often changes a share by 10 to 60% of itself, and typically moves a centre by 0.1 eV, or by 0.3 for an early metal's d and 0.7 for a metal's p."}, "notes": ["Our DFT code projects the states on free atoms' orbitals, made orthogonal by Löwdin's method, and our own script averages over energy, so counts and shares are approximate.", "A shell's centre is the mean energy of the middle 80% of its filled states, over all its element's atoms, and its marks are the means around their 10% and 90% points. Its count includes its share of the bonds, so a formally empty shell has one too.", "Energies are from the Fermi level, and states are counted down to −17 eV. A shell may have gaps between its marks, so its centre is a mean and needn't be a level. Weight in a distant band can pull a mark far out, and the centre too.", "Densities of states are of both spins, and are converged to about 5%, except beside narrow peaks and in dips. Those at the Fermi level are averaged over about 0.1 eV, so beside a steep edge they take in its tail.", "The rest of the states lies in shells that aren't named, such as most elements' outer s, or in no orbital, as between the atoms. Most metals' empty p shells aren't projected on, so their neighbours' counts and shares take in part of that weight."], "caution": "The crystal's structure or ground state is in some doubt; see the notes after the results.", "structure": {"cell": {"a": 5.108, "c": 4.829}, "sites": [["Mg", "1a", 0, 0, 0], ["Ga", "2c", "1/3", "2/3", 0], ["Ga", "3g", 0.3391, 0, 0.5]], "relaxed_in": "r²SCAN", "starting_structure": "a calculated one from the Materials Project"}, "values": {"filled_shells": {"Ga 4s": {"electrons_per_atom": 1.3, "centre_eV": -5.32, "lower_mark_eV": -9.9, "upper_mark_eV": -1.1}, "Ga 4p": {"electrons_per_atom": 2.0, "centre_eV": -4.2, "lower_mark_eV": -9.0, "upper_mark_eV": -0.7}}, "states_at_the_fermi_level_per_eV_per_atom": 0.37, "mean_states_per_eV_per_atom_in_ranges_from_the_fermi_level": {"−1.5 to 0 eV": 0.35, "−0.3 to 0 eV": 0.36, "0 to 0.3 eV": 0.42, "0 to 1.5 eV": 0.4}, "shares_at_the_fermi_level_percent": {"Ga 4p": 66, "Ga 4s": 26, "the rest": 8}, "states_at_the_fermi_level_per_eV_per_atom_of_its_element": {"Ga 4s": 0.12, "Ga 4p": 0.3}}, "ground_state": {"method": "r²SCAN", "program": "our DFT code", "energy_above_hull_meV_per_atom": 148, "magnetic_order": "none"}, "notes_on_the_results": {"notes": ["Within 1.5 eV of the Fermi level the density of states, per eV and atom and averaged over about 0.1 eV, is highest (0.44) at +1.15 eV. Within 1.5 eV of the Fermi level it is lowest (0.33) at −0.95 eV.", "The remaining notes are on the crystal's structure and ground state.", "Another structure of this formula, one from the Materials Project in space group C2/m, lies 41 meV per atom below the crystal."]}, "run_times": {"this_property": ["Our DFT code, r²SCAN single point with density of states (6 atoms, 8×8×8 k-mesh, 3,150-point k-mesh for the density of states): 81 s on 4 vCPUs (Intel Xeon)."]}}